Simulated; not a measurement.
{"formula": "AgFe2Mo3O12", "space_group": "P-1", "property": "orbital make-up of the electronic states", "method": {"name": "r²SCAN+U (U = 2.5 eV on Fe and 2.7 eV on Mo), with Löwdin's projections of the states", "program": "our DFT code", "known_error": "In our tests on eleven compounds of Cr to Ni, VASP's U, which acts on other orbitals than our DFT code's, gave the d states 1 to 9 points more of the valence edge, in one made the lowest empty state another band's, and moved the d states' centre up by up to 0.4 eV and the anion's p down by up to 0.6 in the five where those were compared, while another choice of orbitals often changes a share by 10 to 60% of itself."}, "notes": ["Our DFT code projects the states on free atoms' orbitals, made orthogonal by Löwdin's method, and our own script averages over energy, so counts and shares are approximate.", "A shell's centre is the mean energy of the middle 80% of its filled states, over all its element's atoms, and its marks are the means around their 10% and 90% points. Its count includes its share of the bonds, so a formally empty shell has one too.", "What a shell has below the lowest energy that is counted, as in the 2s bands of N, O and F, is left out, so its count can be short.", "Energies are from the valence-band top, and states are counted down to −12 eV. A shell may have gaps between its marks, so its centre is a mean and needn't be a level. Weight in a distant band can pull a mark far out, and the centre too.", "The U lowers the filled states of the shell that it acts on and raises the empty ones, so these figures depend on its size.", "The shares of the highest filled and the lowest empty state are means over any states that are degenerate with them. Those within 0.3 eV can differ, since a flatter band nearby can outweigh that state.", "The rest of the states lies in shells that aren't named, such as most elements' outer s, or in no orbital, as between the atoms. Most metals' empty p shells aren't projected on, so their neighbours' counts and shares take in part of that weight.", "The remaining notes are on the crystal's structure and ground state.", "In our tests on oxides, the gap in r²SCAN with a U missed measured ones by 0.5 eV on average, and was about as often too wide as too narrow.", "r²SCAN+U can choose the wrong magnetic order, or give one to a crystal that really has none."], "caution": "The crystal's structure or ground state is in some doubt; see the notes after the results.", "structure": {"cell": {"a": 6.914, "b": 6.946, "c": 10.985, "alpha": 83.5, "beta": 81.46, "gamma": 81.69}, "sites": [["Ag", "2i", 0.0916, 0.352, 0.2831], ["Fe", "2i", 0.2717, 0.2702, 0.6063], ["Fe", "2i", 0.3233, 0.6832, 0.9939], ["Mo", "2i", 0.2063, 0.2197, 0.9523], ["Mo", "2i", 0.2166, 0.7856, 0.3166], ["Mo", "2i", 0.3979, 0.7386, 0.6455], ["O", "2i", 0.0066, 0.717, 0.4193], ["O", "2i", 0.0313, 0.7073, 0.9709], ["O", "2i", 0.1726, 0.0301, 0.2644], ["O", "2i", 0.2026, 0.2367, 0.79], ["O", "2i", 0.2394, 0.5622, 0.6266], ["O", "2i", 0.2503, 0.6413, 0.1901], ["O", "2i", 0.2873, 0.9793, 1.0011], ["O", "2i", 0.2986, 0.9802, 0.5988], ["O", "2i", 0.3493, 0.3197, 0.4217], ["O", "2i", 0.3759, 0.3725, 0.987], ["O", "2i", 0.4045, 0.7267, 0.8026], ["O", "2i", 0.4358, 0.7459, 0.3911]], "relaxed_in": "r²SCAN+U (U = 2.5 eV on Fe and 2.7 eV on Mo)", "starting_structure": "a calculated one from the Materials Project"}, "values": {"filled_shells": {"Ag 4d": {"electrons_per_atom": 9.9, "centre_eV": -2.38, "lower_mark_eV": -4.2, "upper_mark_eV": -1.6}, "Fe 3d": {"electrons_per_atom": 5.8, "centre_eV": -5.5, "lower_mark_eV": -8.5, "upper_mark_eV": -1.3}, "Mo 4d": {"electrons_per_atom": 3.4, "centre_eV": -5.84, "lower_mark_eV": -7.0, "upper_mark_eV": -3.9}, "O 2p": {"electrons_per_atom": 4.8, "centre_eV": -4.36, "lower_mark_eV": -6.7, "upper_mark_eV": -2.4}}, "shares_within_0.3_eV_of_the_valence_band_top_percent": {"Fe 3d": 86, "O 2p": 8, "Mo 4d": 5, "the rest": 1}, "shares_within_0.3_eV_of_the_conduction_band_bottom_percent": {"Fe 3d": 82, "O 2p": 8, "Mo 4d": 8, "the rest": 2}, "shares_of_the_highest_filled_state_percent": {"Fe 3d": 86, "O 2p": 8, "Mo 4d": 4, "the rest": 1}, "shares_of_the_lowest_empty_state_percent": {"Fe 3d": 81, "Mo 4d": 11, "O 2p": 7, "the rest": 1}}, "ground_state": {"method": "r²SCAN+U", "program": "our DFT code", "energy_above_hull_meV_per_atom": 19, "magnetic_order": "antiferromagnetic"}, "notes_on_the_results": {"notes": ["The remaining notes are on the crystal's structure and ground state.", "The electrons with a U may settle in several states, and this is the lowest that a search found in this cell."]}, "run_times": {"this_property": ["Our DFT code, r²SCAN+U single point with density of states (72 atoms, 45 k-points, 200-point k-mesh for the density of states, spin-polarised): 17 min on 16 vCPUs (AMD EPYC)."]}}